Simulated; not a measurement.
{"formula": "KAg2LaCl6", "space_group": "R3", "property": "electric field gradients and quadrupole couplings", "method": {"name": "r²SCAN+rVV10", "program": "dft", "known_error": "In our tests on 74 crystals, 83 quadrupole couplings of various elements lay typically 10% from the measured ones, and within 25% four times in five, though small ones can be far off."}, "notes": ["The gradients are for atoms at rest. Vzz is the tensor's principal value of largest size. A coupling is the size of eQVzz/h, for the isotope's tabulated quadrupole moment Q (Stone, IAEA, INDC(NDS)-0833, 2021). A site's number counts its element's sites in the structure's order.", "The remaining notes are on the crystal's structure and ground state.", "r²SCAN+rVV10 puts Cu's and Ag's filled d levels too high, so such a compound's gap is typically 1 to 2 eV too narrow, and can close."], "caution": "Some of these results are doubtful; see the notes after them.", "values": {"sites": {"K": {"Vzz_1e21_V_per_m2": 0.88, "asymmetry": 0.0, "isotope": "39K", "quadrupole_coupling_size_MHz": 1.28, "highest_NQR_line_MHz": 0.641}, "Ag1": {"Vzz_1e21_V_per_m2": 0.54, "asymmetry": 0.01}, "Ag2": {"Vzz_1e21_V_per_m2": 0.36, "asymmetry": 0.01}, "La": {"Vzz_1e21_V_per_m2": 2.02, "asymmetry": 0.0, "isotope": "139La", "quadrupole_coupling_size_MHz": 10.0, "highest_NQR_line_MHz": 2.15}, "Cl1": {"Vzz_1e21_V_per_m2": 4.51, "asymmetry": 0.98, "isotope": "35Cl", "quadrupole_coupling_size_MHz": 8.92, "highest_NQR_line_MHz": 5.12}, "Cl2": {"Vzz_1e21_V_per_m2": 4.51, "asymmetry": 0.79, "Vzz_axis": "at 16° to its shortest bond (to Ag)", "isotope": "35Cl", "quadrupole_coupling_size_MHz": 8.91, "highest_NQR_line_MHz": 4.9}}}, "structure": {"cell": {"a": 7.092, "c": 19.1}, "sites": [["K", "3a", 0, 0, 0], ["Ag", "3a", 0, 0, 0.1996], ["Ag", "3a", 0, 0, 0.7104], ["La", "3a", 0, 0, 0.5145], ["Cl", "9b", 0.0209, 0.6831, 0.7812], ["Cl", "9b", 0.0725, 0.3452, 0.2788]], "relaxed_in": "r²SCAN+rVV10", "starting_structure": "a calculated one from the Alexandria database"}, "ground_state": {"method": "r²SCAN+rVV10", "program": "dft", "energy_above_hull_meV_per_atom": 81, "magnetic_order": "none"}, "notes_on_the_results": {"notes": ["By Löwdin's projections, Cl1's p orbital along the axis of Vzz holds 1.82 electrons, and the two across it 1.87 each on average; Cl2's p orbital along the axis of Vzz holds 1.83 electrons, and the two across it 1.87 each on average. These counts move charge from anions to cations, so they compare only between sites with like neighbours, and to about 0.03 electron. In our tests an imbalance of under 0.2 electron followed the gradient poorly.", "Where the asymmetry is near 1, Vzz's sign and axis say little.", "The remaining notes are on the crystal's structure and ground state.", "The crystal's relaxation began in space group P1 with 10 atoms in the primitive cell, and ended within 0.03 Å of the higher symmetry of space group R3."]}, "run_times": {"this_property": ["r²SCAN+rVV10 single point with electric field gradients (10 atoms, 168 k-points): 13 s on 16 vCPUs (AMD EPYC).", "r²SCAN+rVV10 single point (10 atoms, 168 k-points): 29 s on 16 vCPUs (Intel Xeon).", "Together these used 11 vCPU-minutes."]}}